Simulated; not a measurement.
{"formula": "Sc3VPt12", "space_group": "P4/mmm", "property": "electric field gradients and quadrupole couplings", "method": {"name": "r²SCAN", "program": "dft", "known_error": "These runs use the DFT code's usual PAW data, as the ground state did."}, "notes": ["The gradients are for atoms at rest. Vzz is the tensor's principal value of largest size. A coupling is the size of eQVzz/h, for the isotope's tabulated quadrupole moment Q (Stone, IAEA, INDC(NDS)-0833, 2021). A site's number counts its element's sites in the structure's order.", "Spin–orbit coupling is left out, which can move the gradients at and beside Pt. In our tests it moved some heavy elements' by next to nothing, and Bi's in Bi₂Se₃ by over half.", "The gradients are those of the magnetic state, whose order, uneven filling of the orbitals or slight distortion can give a site a gradient or an asymmetry that the structure's symmetry forbids. Where it makes a site's atoms differ, the largest is given. An NQR line leaves out the hyperfine field of that order, which would split it.", "The remaining notes are on the crystal's structure and ground state.", "r²SCAN can give a metal moments that are too large, or that the real one lacks, and can choose the wrong order."], "caution": "Some of these results are doubtful; see the notes after them.", "values": {"sites": {"Sc1": {"Vzz_1e21_V_per_m2": null}, "Sc2": {"Vzz_1e21_V_per_m2": 0.11, "asymmetry": 0.0, "isotope": "45Sc", "quadrupole_coupling_size_MHz": 0.591, "highest_NQR_line_MHz": 0.127}, "V": {"Vzz_1e21_V_per_m2": -3.17, "asymmetry": 0.0, "isotope": "51V", "quadrupole_coupling_size_MHz": 3.98, "highest_NQR_line_MHz": 0.854}, "Pt1": {"Vzz_1e21_V_per_m2": -7.59, "asymmetry": 0.0, "Vzz_axis": "along c"}, "Pt2": {"Vzz_1e21_V_per_m2": -6.09, "asymmetry": 0.0, "Vzz_axis": "along c"}, "Pt3": {"Vzz_1e21_V_per_m2": -8.28, "asymmetry": 0.0, "Vzz_axis": "along c"}, "Pt4": {"Vzz_1e21_V_per_m2": -7.14, "asymmetry": 0.21, "Vzz_axis": "at right angles to c"}, "Pt5": {"Vzz_1e21_V_per_m2": -5.78, "asymmetry": 0.01, "Vzz_axis": "at right angles to c"}}}, "structure": {"cell": {"a": 3.952, "c": 15.874}, "sites": [["Sc", "1a", 0, 0, 0], ["Sc", "2g", 0, 0, 0.2507], ["V", "1b", 0, 0, 0.5], ["Pt", "1c", 0.5, 0.5, 0], ["Pt", "1d", 0.5, 0.5, 0.5], ["Pt", "2h", 0.5, 0.5, 0.2535], ["Pt", "4i", 0, 0.5, 0.1265], ["Pt", "4i", 0, 0.5, 0.3805]], "relaxed_in": "r²SCAN", "starting_structure": "a calculated one from the Alexandria database"}, "ground_state": {"method": "r²SCAN", "program": "dft", "energy_above_hull_meV_per_atom": 0, "magnetic_order": "antiferromagnetic", "kind_of_order_is_decided_in_this_method": false}, "notes_on_the_results": {"notes": ["In 10²¹ V/m², Vzz comes out as +0.05 (asymmetry 0.00) at Sc1. That isn't given as a value, since it changes much with the k-points.", "At Pt1, a coarser mesh of k-points changes the gradient by 6%.", "By Löwdin's projections in the DFT code, Pt1's d orbitals hold 8.99 electrons, and dxy + dx²−y² − (dxz + dyz)/2 − dz² is +0.08, with z along the axis of Vzz; Pt3's d orbitals hold 8.99 electrons, and dxy + dx²−y² − (dxz + dyz)/2 − dz² is +0.07, with z along the axis of Vzz; Pt4's d orbitals hold 8.98 electrons, and dxy + dx²−y² − (dxz + dyz)/2 − dz² is +0.07, with z along the axis of Vzz. These counts move charge from anions to cations, so they compare only between sites with like neighbours, and to about 0.03 electron. A positive imbalance makes Vzz more positive, but uneven p orbitals, which aren't counted, often outweigh it.", "The gradient at Pt1, Pt2, Pt3, Pt4 and Pt5 is what is left of large parts that cancel.", "At Sc2 and V, a coarser mesh of k-points may change the gradient by up to a quarter, or by 0.04 × 10²¹ V/m² where it is small.", "We haven't compared a gradient at Pt1, Pt2, Pt3, Pt4 and Pt5 with measurement, so the known error doesn't cover it.", "The remaining notes are on the crystal's structure and ground state.", "The magnetic order is undecided, since the lowest states are too close to rank with confidence."]}, "run_times": {"this_property": ["r²SCAN single point with electric field gradients (32 atoms, 196 k-points, spin-polarised): 9.8 min on 16 vCPUs (Intel Xeon).", "r²SCAN single point with electric field gradients on a coarser k-mesh as a check (32 atoms, 128 k-points, spin-polarised): 3.3 min on 16 vCPUs (Intel Xeon).", "r²SCAN single point (32 atoms, 576 k-points, spin-polarised): 4.3 min on 16 vCPUs (AMD EPYC).", "Together these used 4.6 vCPU-hours."]}}